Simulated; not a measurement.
{"formula": "NaZnSiO3(OH)", "space_group": "P2_12_12_1", "property": "Seebeck coefficient against doping and temperature", "of": {"carriers": "holes"}, "method": {"name": "Boltzmann equation at a constant relaxation time, on r²SCAN's bands with spin–orbit coupling", "program": "The DFT code and BoltzTraP2 26.3.1", "known_error": "In our only tests with gaps over 1 eV in r²SCAN, on three oxides and TiCoSb, whose gaps reach 2.2 eV, it fell short of all 14 measured coefficients, typically by a third. Our checks add no k-points between the lines that a note describes, so a value can occasionally be off by several times what they show, above all where many bands cross near an edge, as in a supercell."}, "notes": ["Each mass is that of one parabolic band with as many holes and the same conductivity or Seebeck coefficient.", "The values without an axis are for grains of all orientations side by side.", "While one sign of carrier conducts, the coefficient depends on how the relaxation time changes with energy, and not on its length. The second set of values has scattering in proportion to the density of states, which in doped crystals missed measurements by more, nearly always falling short, and sometimes had the wrong sign.", "Doping only moves the Fermi level in the static crystal's bands, which is crude at 10²¹ per cm³. Phonon drag and polarons are left out, and whether the crystal can be so doped or so heated isn't calculated.", "The remaining notes are on the crystal's structure and ground state.", "The gap in r²SCAN is typically 20 to 30% too narrow, by our tests."], "caution": "Some of these results are doubtful; see the notes after them.", "structure": {"cell": {"a": 5.143, "b": 7.648, "c": 9.359}, "sites": [["Na", "4a", 0.0263, 0.2085, 0.3342], ["Zn", "4a", 0.0224, 0.1102, 0.9897], ["H", "4a", 0.0252, 0.2815, 0.6232], ["Si", "4a", 0.0111, 0.4853, 0.8386], ["O", "4a", 0.0815, 0.9625, 0.8263], ["O", "4a", 0.107, 0.1683, 0.5912], ["O", "4a", 0.1321, 0.832, 0.5691], ["O", "4a", 0.1752, 0.5187, 0.3501]], "relaxed_in": "r²SCAN", "starting_structure": "a calculated one from the Materials Project"}, "values": {"net_doping_per_cm3": [1e+18, 1e+19, 1e+20, 1e+21], "seebeck_coefficient_microvolt_per_K": {"300 K": [702, 504, 312, 146], "600 K": [792, 594, 396, 203], "900 K": [829, 631, 432, 235]}, "seebeck_coefficient_with_scattering_by_density_of_states_microvolt_per_K": {"300 K": [596, 399, 208, 78], "600 K": [722, 524, 328, 151], "900 K": [780, 582, 384, 194]}, "seebeck_coefficient_by_axis_microvolt_per_K": {"a": {"300 K": [738, 540, 346, 170], "600 K": [827, 629, 431, 236], "900 K": [862, 664, 466, 268]}, "b": {"300 K": [670, 472, 280, 119], "600 K": [774, 575, 378, 190], "900 K": [822, 623, 425, 231]}, "c": {"300 K": [713, 515, 323, 151], "600 K": [791, 592, 394, 198], "900 K": [821, 623, 424, 226]}}, "conductivity_over_relaxation_time_1e18_per_ohm_m_s": {"300 K": [0.0087, 0.086, 0.84, 7.2], "600 K": [0.0063, 0.063, 0.62, 5.8], "900 K": [0.0049, 0.049, 0.49, 4.6]}, "conductivity_over_relaxation_time_by_axis_1e18_per_ohm_m_s": {"a": {"300 K": [0.0032, 0.032, 0.32, 3.2], "600 K": [0.0031, 0.031, 0.31, 3.0], "900 K": [0.0028, 0.028, 0.28, 2.8]}, "b": {"300 K": [0.0084, 0.083, 0.79, 5.6], "600 K": [0.0049, 0.049, 0.48, 4.2], "900 K": [0.0036, 0.036, 0.36, 3.3]}, "c": {"300 K": [0.014, 0.14, 1.4, 13], "600 K": [0.011, 0.11, 1.1, 10], "900 K": [0.0084, 0.084, 0.83, 7.8]}}, "fermi_level_below_the_valence_band_top_eV": {"300 K": [-0.14, -0.08, -0.02, 0.06], "600 K": [-0.35, -0.23, -0.11, 0.02], "900 K": [-0.58, -0.41, -0.23, -0.04]}, "conductivity_mass_in_electron_masses": {"300 K": [3.3, 3.3, 3.4, 3.9], "600 K": [4.5, 4.5, 4.5, 4.9], "900 K": [5.7, 5.7, 5.7, 6.1]}, "seebeck_mass_in_electron_masses": {"300 K": [5.0, 5.1, 5.2, 5.8], "600 K": [5.1, 5.1, 5.0, 4.9], "900 K": [4.5, 4.5, 4.5, 4.3]}, "highest_power_factor_over_relaxation_time_1e10_W_per_m_K2_s": {"300 K": 15, "600 K": 24, "900 K": 26}, "doping_at_that_power_factor_per_cm3": {"300 K": 9e+20, "600 K": 1e+21, "900 K": 1e+21}, "seebeck_coefficient_at_that_power_factor_microvolt_per_K": {"300 K": 153, "600 K": 203, "900 K": 235}, "gap_of_these_bands_eV": 4.1}, "ground_state": {"method": "r²SCAN", "program": "dft", "energy_above_hull_meV_per_atom": 0, "magnetic_order": "none"}, "notes_on_the_results": {"notes": ["The bands have a gap of 4.10 eV, against a gap of 4.10 eV without spin–orbit coupling.", "Within 0.3 eV of their top, the valence bands have maxima at Γ (one valley), at the zone-boundary point k = (0.5, 0.5, 0) (one valley, 0.06 eV lower), at a point near k = (0.33, 0, 0) (2 valleys, 0.08 eV lower), at the zone-boundary point k = (0.5, 0, 0) (one valley, shared by 2 bands, 0.18 eV lower) and further off at other points. Here k is in the reciprocal axes of the conventional cell. Valleys with a barrier of under 15 meV between them count as one. Where two bands cross, the interpolation can make the crossing look like a valley.", "The sums count the calculated bands' states within 1.2 eV of the band edges, with BoltzTraP2's limit on the Fermi function's argument (fd._FD_XMAX) set to 60. For the second set, our script finds the mean squared velocity at each energy in bins of 0.005 meV, on up to eight randomly shifted k-meshes.", "BoltzTraP2 interpolated the bands from 359 k-points that symmetry leaves distinct, and misses further points near the edges by about 1 meV. The crystal's lattice planes lie up to 9.4 Å apart, so each k-point near a band edge was put on a line of 12 across the zone, at right angles to those planes. As a check, the sums were repeated with lines of half as many, and with a Fourier series that is smoother from one line to the next, each time with other random shifts. That changes the given tables of Seebeck coefficients and conductivities by 3% or less, with a coefficient's size taken as at least 86 μV/K and at most 500.", "The highest power factor is sought among the dopings of 10¹⁷ to 10²¹ per cm³ that give the coefficient the carriers' own sign, and leave the Fermi level within 0.5 eV of the gap. At 600 and 900 K it is still rising at one of those limits."]}, "run_times": {"this_property": ["r²SCAN+SOC single point with band energies, 3 runs (32 atoms, 45 k-points): from 32 s (bands at 28 k-points) to 74 s (bands at 25 k-points) on 16 vCPUs, summing to 2.9 min.", "r²SCAN+SOC single point with band energies, 2 runs (32 atoms, 45 k-points): 2.3 min (bands at 125 k-points) and 4.7 min (bands at 126 k-points) on 16 vCPUs (Intel Xeon).", "BoltzTraP2, band interpolation and Boltzmann transport, 3 runs (32 atoms, 32 bands): from 36 s (359 irreducible k-points) to 39 s (221 irreducible k-points) on 4 vCPUs (Intel Xeon), summing to 1.9 min.", "BoltzTraP2, band interpolation and search for valleys (32 atoms, 32 bands, 114 irreducible k-points): 2 s on 4 vCPUs (AMD EPYC).", "Together these used 2.8 vCPU-hours."]}}